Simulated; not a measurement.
{"formula": "Fe3(P2O7)2", "space_group": "P1", "property": "effective masses", "method": {"name": "r²SCAN+U without spin–orbit coupling or phonons, as the bare bands' conductivity masses, averaged over each edge's carriers at 300 K", "program": "The DFT code and BoltzTraP2 26.3.1"}, "notes": ["A carrier's mass is the harmonic mean over directions.", "The distance to the next band is the least at one k-point, among the states within 0.1 eV of the edge.", "A density-of-states mass is that of one band with both spins which would hold as many carriers.", "The moments are held in their order, which a real crystal may have lost at 300 K. Another order, even of nearly the same energy, can halve or double a heavy mass.", "Values are capped at 50 mₑ. A heavier mass is only rough, and the interpolation's noise can make it far too light.", "These masses can depend strongly on the U, and with the same U two codes differed by a quarter in one of our tests. Real carriers in such a crystal may hop as small polarons, which are left out.", "Coordinates of k are in the reciprocal axes of the conventional cell.", "The remaining notes are on the crystal's structure and ground state.", "In our tests on oxides, the gap in r²SCAN with a U missed measured ones by 0.5 eV on average, and was about as often too wide as too narrow.", "r²SCAN+U can choose the wrong magnetic order, or give one to a crystal that really has none."], "caution": "Some of these results are doubtful; see the notes after them.", "values": {"electron_mass_mₑ": "over 50", "electron_masses_by_direction_mₑ": {"at 11° from a": 36, "at 12° from the normal to the ac plane": "over 50", "normal to the ab plane": "over 50"}, "electron_density_of_states_mass_mₑ": 17, "effective_density_of_conduction_states_at_300_K_per_cm3": 1.8e+21, "conduction_bottom_at": "zone-boundary point k = (0, 0, 0.5)", "distance_to_the_next_conduction_band_of_its_spin_eV": 0.03, "distance_to_the_conduction_bottom_of_the_other_spin_eV": 0.07, "hole_mass_mₑ": 39, "hole_masses_by_direction_mₑ": {"along [10−1]": 14, "at 18° from [101]": "over 50", "normal to the ac plane": "over 50"}, "hole_density_of_states_mass_mₑ": 17, "effective_density_of_valence_states_at_300_K_per_cm3": 1.8e+21, "valence_top_at": "zone-boundary point k = (0, 0.5, 0.5)", "distance_to_the_next_valence_band_of_its_spin_eV": 1.69, "distance_to_the_valence_top_of_the_other_spin_eV": 1.43}, "structure": {"cell": {"a": 5.681, "b": 6.848, "c": 7.592, "alpha": 81.96, "beta": 76.3, "gamma": 75.02}, "sites": [["Fe", "1a", 0, 0, 0], ["Fe", "1a", 0.1311, 0.5567, 0.2831], ["Fe", "1a", 0.4815, 0.9484, 0.6693], ["P", "1a", 0.0339, 0.8066, 0.6539], ["P", "1a", 0.4548, 0.1847, 0.0183], ["P", "1a", 0.5825, 0.7952, 0.2574], ["P", "1a", 0.8662, 0.1773, 0.427], ["O", "1a", 0.0447, 0.0299, 0.5552], ["O", "1a", 0.1197, 0.6518, 0.518], ["O", "1a", 0.2055, 0.7977, 0.7858], ["O", "1a", 0.2849, 0.3756, 0.0931], ["O", "1a", 0.3276, 0.097, 0.898], ["O", "1a", 0.4301, 0.6762, 0.1968], ["O", "1a", 0.479, 0.0268, 0.1939], ["O", "1a", 0.5579, 0.7917, 0.4602], ["O", "1a", 0.5995, 0.1749, 0.5292], ["O", "1a", 0.7155, 0.1961, 0.9228], ["O", "1a", 0.7694, 0.814, 0.7617], ["O", "1a", 0.864, 0.7367, 0.1642], ["O", "1a", 0.9229, 0.382, 0.4213], ["O", "1a", 0.9404, 0.0867, 0.2494]], "relaxed_in": "r²SCAN+U (U = 2.5 eV on Fe)", "starting_structure": "a calculated one from the Alexandria database"}, "ground_state": {"method": "r²SCAN+U", "program": "dft", "energy_above_hull_meV_per_atom": 70, "magnetic_order": "ferrimagnetic", "kind_of_order_is_decided_in_this_method": false}, "notes_on_the_results": {"notes": ["Electrons, whose edge lies at the zone-boundary point k = (0, 0, 0.5): 36.0 mₑ at 11° from a, 80 at 12° from the normal to the ac plane and 990 normal to the ab plane, with a harmonic mean of 73. Their density-of-states mass, that of one band with both spins which would hold as many carriers as all their valleys do, is 17.3 mₑ. At the edge's own wavevector, the next band of its spin lies 0.06 eV higher. Among the states within 0.1 eV of the edge, that vertical distance falls to about 0.03 eV. The other spin's edge lies about 0.07 eV higher.", "Holes, whose edge lies at the zone-boundary point k = (0, 0.5, 0.5): 14.0 mₑ along [10−1], 180 at 18° from [101] and 10000 normal to the ac plane, with a harmonic mean of 38.8. Their density-of-states mass, that of one band with both spins which would hold as many carriers as all their valleys do, is 17.3 mₑ. At the edge's own wavevector, the next band of its spin lies 1.87 eV lower. Among the states within 0.1 eV of the edge, that vertical distance falls to about 1.69 eV. The other spin's edge lies about 1.43 eV lower.", "The remaining notes are on the crystal's structure and ground state.", "The crystal lies 70 meV per atom above another structure of this formula, one from the Materials Project in space group Pnma.", "The magnetic order is undecided, since the lowest states are too close to rank with confidence."], "on_the_method": {"known_error": "We have no test on magnets or on bands as narrow as its electrons' and holes', whose masses depend strongly on the functional and the U, and whose real carriers often hop as small polarons."}}, "run_times": {"this_property": ["r²SCAN+U single point with band energies, 5 runs (21 atoms, 160 k-points, spin-polarised): from 44 s (bands at 1 k-point) to 2.2 min (bands at 320 k-points) on 16 vCPUs (AMD EPYC), summing to 7.4 min.", "BoltzTraP2, band interpolation and Boltzmann transport (21 atoms, 8 bands, 106 irreducible k-points): 4 s on 4 vCPUs (AMD EPYC).", "Together these used 2.0 vCPU-hours."]}}